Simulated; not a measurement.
{"subject": "Segregation of Ag to the coincidence interface of Cu(111) with Ta-terminated rock-salt TaN(111)", "series": ["Guests at the coincidence interface of Cu(111) with Ta-terminated rock-salt TaN(111), in which the guest changes", "Ag at the interfaces of Cu (fcc), in which the other material or the faces that meet changes"], "method": "Plane-wave PAW r²SCAN, at a cutoff of 510 eV, with no spin–orbit coupling, zero-point energy or entropy. The periodic cell has 154 sites and one guest for every 0.72 nm² of the interface, 9.1 Å from its images. Its size is fixed, and its second interface, whose atoms are held, is 14.6 Å away across the Cu. The learned potential PET-MAD proposed forms at the interface from 41 starts. r²SCAN relaxed 11 of those forms, mostly the likeliest to be lowest. The perfect crystal, in a cell of 108 sites, was searched likewise. The starts had the guest both on sites and in holes, and an atom that it replaces goes to the perfect crystal. A guest beside a vacancy wasn't tried, and a large one may lie lower there. Nor was it tried on the sites of the TaN or inside that, where it may lie lower. Relaxations ran to 0.015 eV/Å, looser than the program's default, on 6 k-points with a Gaussian smearing of 0.25 eV. Each energy is a single point on 33 k-points, at a smearing of 0.15 eV, with a search for lower electronic states, extrapolated to no smearing. In those the program solves a few k-points and interpolates to the rest, which isn't its default, and the search's trials take a coarser mesh. The other cells' meshes are about as dense. The other methods are such single points on r²SCAN's lowest structures, scaled to their own volume of Cu: PBEsol (480 eV, lengths × 0.9964) and RPBE (480 eV, lengths × 1.0269). Neighbours are an element's atoms up to 1.25 times as far as its nearest. A segregation energy is a form's energy less that of the guest's lowest form in the perfect crystal, so a negative one means that the interface binds it. Whether the guest would dissolve or precipitate isn't tested.", "known_errors": "In our tests on 6 cases at interfaces, twice the area moved the lowest segregation energy by 0.04 eV on average (8% of the mean size, and at most 0.11 eV), and the change in the work of separation by 0.07 eV on average (8% of the mean size, and at most 0.18 eV). Harder searches on other potentials found a form over 0.05 eV lower, in the bulk or at the interface, in none of 20 random cases, and on the faces in 4 of 20. None of those tests had a compound wire or SiO2. ", "lab_check": "Too few measurements could be compared to pass or fail our segregation energies at interfaces. Against the only one, a loosely measured enthalpy at Al's interface with Al₂O₃, r²SCAN bound the guest too weakly, by 57% of the measured size.", "clean_interface": {"method": "r²SCAN", "surface_cells_of_wire_and_partner": [13, 9], "angle_between_their_shortest_lattice_vectors_deg": 13.9, "wire_strain_percent": 0, "partner_principal_strains_percent": [-2.3, -2.3], "wire_thickness_A": 14.6, "partner_thickness_A": 10.1, "wire_atoms_in_a_full_layer": 13, "wire_atoms_added_at_the_interface": 0, "wires_outer_layers": [{"atoms": 13, "spacing_from_the_partners_first_layer_A": 2.23}], "pairs_across_the_interface": {"Cu-N": {"shortest_A": 3.46}, "Cu-Ta": {"shortest_A": 2.46, "within_3.62_A": {"pairs_per_nm2": 52.8, "mean_A": 2.85}}}, "work_of_separation_J_m2": 4.08, "work_of_parting_one_layer_within_the_wire_J_m2": 2.9, "partner": "Every layer of it has distorted, by 0.15 to 0.3 Å.", "found_by": "learned potentials' searches over translations and the number of the wire's atoms, with the lowest forms relaxed in r²SCAN. The orientation and termination were chosen, and the interface was kept sharp."}, "in_the_perfect_crystal": [{"form": "in place of Cu", "r²SCAN": {"site_without_the_guest": {"neighbours": "12 Cu at a mean 2.53 Å", "Voronoi_volume_A3": 11.4}, "guest_to_neighbours_A": {"Cu": [2.59, 2.59, 2.59, 2.59, 2.59, 2.59, 2.59, 2.59, 2.59, 2.59, 2.59, 2.59]}, "guest_Voronoi_volume_A3": 12.3, "largest_move_of_the_host_A": 0.06, "guest_Bader_charge_e": -0.17}}], "at_the_interface": [{"form": "in place of Cu, 3.1 Å from the plane", "such_places_per_nm2": 1.39, "r²SCAN": {"site_without_the_guest": {"neighbours": "12 Cu at a mean 2.56 Å", "Voronoi_volume_A3": 11.8}, "guest_to_neighbours_A": {"Cu": [2.53, 2.56, 2.56, 2.59, 2.61, 2.62, 2.63, 2.63, 2.65, 2.66, 2.68, 2.72, 3.14]}, "guest_Voronoi_volume_A3": 12.7, "largest_move_of_the_host_A": 0.12, "guest_Bader_charge_e": -0.18, "segregation_energy_eV": -0.14}}, {"form": "in place of Cu, 3.1 Å from the plane", "such_places_per_nm2": 1.39, "r²SCAN": {"site_without_the_guest": {"neighbours": "12 Cu at a mean 2.56 Å", "Voronoi_volume_A3": 11.8}, "guest_to_neighbours_A": {"Cu": [2.52, 2.56, 2.57, 2.59, 2.61, 2.62, 2.63, 2.63, 2.65, 2.68, 2.68, 2.73, 3.11]}, "guest_Voronoi_volume_A3": 12.7, "largest_move_of_the_host_A": 0.1, "guest_Bader_charge_e": -0.18, "segregation_energy_eV": -0.13}}, {"form": "in place of Cu, 3.1 Å from the plane", "such_places_per_nm2": 1.39, "r²SCAN": {"site_without_the_guest": {"neighbours": "12 Cu at a mean 2.55 Å", "Voronoi_volume_A3": 11.7}, "guest_to_neighbours_A": {"Cu": [2.6, 2.6, 2.6, 2.61, 2.61, 2.62, 2.62, 2.62, 2.62, 2.62, 2.62, 2.62]}, "guest_Voronoi_volume_A3": 12.6, "largest_move_of_the_host_A": 0.08, "guest_Bader_charge_e": -0.18, "segregation_energy_eV": -0.13}}, {"form": "in place of Cu, 3.1 Å from the plane", "such_places_per_nm2": 1.39, "r²SCAN": {"site_without_the_guest": {"neighbours": "12 Cu at a mean 2.56 Å", "Voronoi_volume_A3": 11.8}, "guest_to_neighbours_A": {"Cu": [2.52, 2.56, 2.56, 2.59, 2.61, 2.62, 2.63, 2.63, 2.66, 2.66, 2.68, 2.72]}, "guest_Voronoi_volume_A3": 12.7, "largest_move_of_the_host_A": 0.12, "guest_Bader_charge_e": -0.17, "segregation_energy_eV": -0.13}}, {"form": "in place of Cu, 3.2 Å from the plane", "such_places_per_nm2": 1.39, "r²SCAN": {"site_without_the_guest": {"neighbours": "12 Cu at a mean 2.56 Å", "Voronoi_volume_A3": 11.8}, "guest_to_neighbours_A": {"Cu": [2.5, 2.54, 2.58, 2.58, 2.61, 2.61, 2.62, 2.63, 2.64, 2.67, 2.73, 2.78]}, "guest_Voronoi_volume_A3": 12.7, "largest_move_of_the_host_A": 0.15, "guest_Bader_charge_e": -0.16, "segregation_energy_eV": -0.13}}, {"form": "in place of Cu, 3.2 Å from the plane", "such_places_per_nm2": 1.39, "r²SCAN": {"site_without_the_guest": {"neighbours": "12 Cu at a mean 2.56 Å", "Voronoi_volume_A3": 11.8}, "guest_to_neighbours_A": {"Cu": [2.49, 2.53, 2.58, 2.58, 2.62, 2.62, 2.62, 2.63, 2.64, 2.66, 2.72, 2.78]}, "guest_Voronoi_volume_A3": 12.7, "largest_move_of_the_host_A": 0.14, "guest_Bader_charge_e": -0.16, "segregation_energy_eV": -0.12}}, {"form": "in place of Cu, 1.0 Å from the plane (the roomiest site)", "such_places_per_nm2": 1.39, "r²SCAN": {"site_without_the_guest": {"neighbours": "9 Cu at a mean 2.58 Å and 3 Ta at a mean 2.81 Å", "Voronoi_volume_A3": 12.8}, "guest_to_neighbours_A": {"Cu": [2.49, 2.53, 2.57, 2.59, 2.6, 2.6, 2.63, 2.68, 2.93], "Ta": [2.83, 2.84, 3.05]}, "guest_Voronoi_volume_A3": 13.7, "largest_move_of_the_host_A": 0.14, "guest_Bader_charge_e": -0.42, "segregation_energy_eV": 0.08}}, {"form": "in place of Cu, 1.2 Å from the plane (the tightest site)", "such_places_per_nm2": 1.39, "r²SCAN": {"site_without_the_guest": {"neighbours": "9 Cu at a mean 2.43 Å and 1 Ta at a mean 2.46 Å", "Voronoi_volume_A3": 11.0}, "guest_off_that_site_A": 0.88, "guest_to_neighbours_A": {"Cu": [2.49, 2.5, 2.51, 2.51, 2.55, 2.63, 2.65, 2.72, 2.84], "Ta": [2.61, 3.25]}, "guest_Voronoi_volume_A3": 13.5, "largest_move_of_the_host_A": 0.89, "guest_Bader_charge_e": -0.36, "segregation_energy_eV": 0.54}}], "lowest_form": {"segregation_energy_eV": {"r²SCAN": -0.14, "PBEsol": -0.15, "RPBE": -0.22}, "agreement": "The methods agree on the sign. In r²SCAN, PBEsol and RPBE the interface binds the guest. They span 0.08 eV, or 36% of the largest."}, "cohesion": {"method": "The cell is parted between its two materials by 13 Å of vacuum, with a dipole correction, and relaxed. The change in the work of separation is the guest's energy on the faces less that in its lowest form at the interface (Rice and Wang's measure), so a positive one strengthens it and a negative one embrittles it. This is ideal brittle parting, with no plasticity, and it matters only as far as the guest gathers there. r²SCAN relaxed 6 of the potential's forms on the faces. The two materials stay joined at the cell's second interface.", "lab_check": "This sort missed its lab check, of the sign of a guest's effect on adhesion. With the guest in the lowest form that counted on either face, r²SCAN (in some cases r²SCAN+rVV10) had the right sign in 12 of 13 cases where it lowers a measured adhesion, and in 6 of 11 where it raises one (3 of 11 before we found values on oxides' faces unsound, and stopped counting them). With the guest kept on the wire's face those were 9 of 13 and 9 of 11. Most of the measurements are loose, and a bare face can be far more reactive than a real one.", "doubts": ["Some of these results are doubtful; see the notes after them."], "with_the_guest_on_the_face_of_the_wire": {"form": "in place of Cu, 0.3 Å beyond the outermost plane of the face of Cu", "r²SCAN": {"site_without_the_guest": {"neighbours": "9 Cu at a mean 2.52 Å"}, "guest_off_that_site_A": 0.31, "guest_to_neighbours_A": {"Cu": [2.6, 2.61, 2.61, 2.61, 2.61, 2.61, 2.75, 2.75, 2.75]}, "largest_move_of_the_host_A": 0.07, "guest_Bader_charge_e": -0.13, "change_in_work_function_eV": -0.02, "segregation_energy_eV": -0.59}, "change_in_work_of_separation_eV_per_guest": {"r²SCAN": -0.45, "PBEsol": -0.39, "RPBE": -0.31}}, "with_the_guest_on_the_face_of_the_other_material": {"form": "added, 2.1 Å beyond the outermost plane of the face of TaN", "r²SCAN": {"guest_to_neighbours_A": {"Ta": [2.77, 2.81, 2.81], "N": [3.36]}, "largest_move_of_the_host_A": 0.07, "guest_Bader_charge_e": -0.4, "change_in_work_function_eV": -0.68}}, "notes_on_the_results": {"doubts": ["The clean Cu parts more easily within itself, so this isn't where the joint would break, and its own atoms may also gain by staying on the other face."]}}, "structure": {"about": "The lowest form at the interface, relaxed in r²SCAN, in Å, from the guest outwards. The interface is normal to z.", "cell": [[8.849, 2.19, 0.0], [-6.321, 6.569, 0.0], [-0.134, -0.083, 24.787]], "atoms": "Ag 0.00 0.00 0.00; Cu -2.51 0.00 -0.28; Cu 1.17 -0.74 2.15; Cu -1.20 2.26 -0.09; Cu 2.59 0.09 -0.11; Cu 1.36 -2.22 -0.01; Cu 0.07 -1.48 -2.16; Cu 1.33 2.27 -0.07; Cu -1.25 -2.31 -0.09; Cu 0.25 1.50 2.17; Cu -1.20 0.76 -2.25; Cu 1.33 0.75 -2.20; Cu -1.37 -1.14 2.06; Cu -2.17 1.15 1.96; Cu -2.44 -1.48 -2.24; Cu 2.60 -1.45 -2.11; Cu 0.06 2.92 -2.20; Cu 0.17 -3.06 2.08; Cu 2.70 1.83 2.01; Cu 3.58 -0.46 2.03; Cu -3.76 -0.76 1.57; Cu -1.27 3.48 2.13; Cu -3.65 2.23 -0.11; Ta -0.73 0.02 4.26; Cu 2.68 -2.80 2.09; Cu -2.45 2.95 -2.18; Cu 3.87 -2.13 -0.01; Cu 1.33 -3.65 -2.13; Cu -3.73 0.76 -2.25; Cu -1.20 -3.68 -2.17; Cu -1.17 -0.73 -4.25; Cu 1.34 -0.73 -4.22; Cu 2.56 2.94 -2.22; Cu 3.85 0.74 -2.24; Cu 1.24 3.80 2.11; Cu 0.08 1.47 -4.30; Ta 2.16 0.66 4.26; Ta 1.35 -2.18 4.29; Cu -5.02 0.07 -0.25; Cu 5.09 -0.04 -0.27; Cu 0.08 -2.92 -4.22; Cu -2.45 1.49 -4.27; Cu 2.59 1.47 -4.28; Cu -4.59 1.51 1.98; Ta 0.07 2.91 4.42; Ta -1.55 -2.89 4.19; Ta -3.68 -0.69 4.04; Ta -2.89 2.21 4.23; Cu -3.71 -0.72 -4.27; Cu -2.45 -2.93 -4.27; Cu 2.60 -2.91 -4.21; Cu -1.19 3.65 -4.29; N 0.87 -0.56 5.67; Cu 3.86 -0.74 -4.24; Cu 5.13 -1.49 -2.22; Cu 1.33 3.65 -4.30; N -2.08 -1.22 5.48; N -1.35 1.58 5.63; Ta 4.25 -1.52 4.27; N 1.90 2.44 5.48; Cu 0.11 0.00 -6.33; Cu 5.95 -0.85 1.99; N 0.07 -3.41 5.53; Cu -6.22 2.17 -0.03; N 3.95 0.30 5.38; Cu -5.00 1.48 -4.26; Cu -2.42 0.01 -6.28; Cu 6.37 -2.22 -0.08; Cu -1.16 -2.19 -6.29; Cu 1.35 -2.18 -6.29; Cu 2.59 -0.01 -6.30; Ta 0.50 1.28 6.70; Cu -1.18 2.20 -6.38; Cu 1.35 2.20 -6.39; N -4.15 0.92 5.47; N 2.95 -2.73 5.66; Ta -0.51 -1.84 6.91; Ta -5.84 1.50 4.20; Ta -2.63 0.32 6.92; Ta 2.72 -0.87 6.88; Cu -3.72 2.23 -6.29; Ta -1.54 3.43 6.72; Cu 3.85 -2.20 -6.33; Ta 3.48 1.88 6.87; N -0.73 0.01 7.98; Cu -4.99 0.03 -6.29; Cu 5.12 -0.02 -6.28; Ta 1.31 4.11 6.86; N 1.35 -2.18 7.90; N 6.02 -1.80 5.45; N 2.00 0.75 8.16; Cu -1.09 0.66 -8.38; Cu 0.11 -1.49 -8.40; Cu 1.40 0.75 -8.48; N -0.02 2.83 8.21; Ta -4.70 2.51 6.92; Cu -2.44 -1.50 -8.25; N -2.86 2.22 7.98; Ta 5.49 -0.23 6.86; Cu 2.58 -1.45 -8.40; Cu 0.09 2.92 -8.49; N -1.78 -3.07 8.32; Cu -3.66 0.78 -8.25; Cu 3.84 0.76 -8.27; Cu -6.25 2.22 -6.34; Cu 1.38 -3.61 -8.40; Cu -2.44 2.88 -8.47; N -3.86 -0.89 8.40; Cu -1.22 -3.61 -8.47; Cu 6.40 -2.19 -6.39; Cu 2.64 3.03 -8.41; N 4.28 -1.64 8.19; Ta 0.80 -0.68 9.42; Ta -1.40 1.50 9.42; Ta -2.03 -1.20 9.43; Cu 5.04 -1.49 -8.39; Ta 0.10 -3.39 9.38; Ta 1.62 2.28 9.61; Ta 3.65 0.04 9.42; Ta 2.81 -2.81 9.42; N -5.99 1.29 8.31; Ta -4.12 0.97 9.43; Cu -1.27 -1.13 -10.44; Cu 1.20 -0.74 -10.58; Cu 0.26 1.46 -10.60; Cu -2.16 1.17 -10.46; Cu -3.68 -0.70 -10.10; N 0.31 1.01 10.74; N -0.52 -1.81 10.83; Cu 0.18 -3.06 -10.56; Cu 2.76 1.82 -10.50; Cu 3.61 -0.44 -10.48; N 2.49 -1.12 10.84; N -2.63 0.33 10.88; Cu -1.23 3.51 -10.60; Cu 2.71 -2.76 -10.57; Cu 1.27 3.79 -10.58; N -1.82 3.22 10.75; N 3.42 1.84 10.72; Ta 5.82 -2.08 9.62; N 1.31 4.11 10.69; Cu -4.57 1.58 -10.47; N 5.46 -0.27 10.72; N -4.71 2.49 10.83; Cu 6.02 -0.79 -10.47; Ta -0.90 -0.07 12.11; Ta 2.05 0.62 12.05; Ta 1.20 -2.33 11.99; Ta -0.03 2.81 11.96; Ta -1.73 -3.08 12.09; Ta -2.99 2.09 12.10; Ta -3.89 -0.90 12.21; Ta 4.24 -1.58 12.06; Ta -6.01 1.28 12.09"}, "run_times": ["relaxations with the learned potential PET-MAD, which propose the guest's sites, 3 runs (108 to 154 atoms): 132 to 222 s each on 16 vCPUs (AMD EPYC, Intel Xeon).", "r²SCAN relaxation, 4 runs (108 to 109 atoms): 95 to 776 s each on 8 vCPUs (AMD EPYC, Intel Xeon).", "r²SCAN single point, with a search for lower electronic states, in the DFT code, 3 runs (108 to 154 atoms): 36 to 99 s each on one H200.", "r²SCAN single point, with a search for lower electronic states, in the DFT code (108 atoms): 894 s on 16 vCPUs (AMD EPYC).", "PBEsol stresses of the perfect crystal, for its lattice, in the DFT code (1 atoms): 4 s on 16 vCPUs (AMD EPYC).", "PBEsol single point, with a search for lower electronic states, in the DFT code, 2 runs (108 to 154 atoms): 367 to 705 s each on 16 vCPUs (AMD EPYC).", "PBEsol single point, with a search for lower electronic states, in the DFT code, 2 runs (108 to 154 atoms): 22 to 44 s each on one H200.", "RPBE stresses of the perfect crystal, for its lattice, in the DFT code (1 atoms): 5 s on 16 vCPUs (AMD EPYC).", "RPBE single point, with a search for lower electronic states, in the DFT code, 2 runs (108 to 154 atoms): 416 to 667 s each on 16 vCPUs (AMD EPYC).", "RPBE single point, with a search for lower electronic states, in the DFT code, 5 runs (108 to 155 atoms): 30 to 59 s each on one H100.", "r²SCAN relaxation, in which at least one calculation stopped for want of memory: 222 s on 8 vCPUs (AMD EPYC).", "r²SCAN relaxation, 10 runs (154 atoms): 307 to 1,983 s each on 16 vCPUs (AMD EPYC, AMD EPYC 9755, Intel Xeon).", "r²SCAN relaxation, 11 runs (154 to 155 atoms): 16 to 38 s each on one H100.", "r²SCAN single point, with a search for lower electronic states, in the DFT code, 12 runs (154 to 155 atoms): 64 to 100 s each on one H100.", "PBEsol single point, with a search for lower electronic states, in the DFT code, 4 runs (154 to 155 atoms): 33 to 52 s each on one H100.", "r²SCAN relaxation (154 atoms): 34 s on one H200.", "RPBE single point, with a search for lower electronic states, in the DFT code (154 atoms): 50 s on one H200."]}